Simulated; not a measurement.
{"formula": "Ba3SrTi4O12", "space_group": "I4mm", "property": "surface energy and band edges", "of": {"face": "(2 1 1)", "terminations": ["half a plane of O, with Ba2Ti2O2 at 0.84 Å beneath it as cut", "half a plane of O, with BaSrTi2O2 at 0.77 Å beneath it as cut"]}, "method": {"name": "r²SCAN on a slab", "program": "dft"}, "notes": ["The cut leaves half of one plane on each side, and a face that ends in a whole plane can have very different values.", "The slab's two sides differ, so its energy and stress are their means, and any pair of numbers is in the order of the terminations.", "The slab is bare and stoichiometric. A learned potential (PET-OMat) chose its cut.", "The remaining notes are on the crystal's structure and ground state.", "The gap in r²SCAN is typically 20 to 30% too narrow, by our tests."], "caution": "Some of these results are doubtful; see the notes after them.", "structure": {"cell": {"a": 7.912, "c": 8.123}, "sites": [["Ba", "2a", 0, 0, 0], ["Ba", "4b", 0, 0.5, 0.0006], ["Sr", "2a", 0, 0, 0.5089], ["Ti", "8c", 0.2492, 0.2492, 0.2591], ["O", "8c", 0.2466, 0.2466, 0.4848], ["O", "8d", 0.2476, 0, 0.7399], ["O", "8d", 0.2492, 0, 0.2408]], "relaxed_in": "r²SCAN", "starting_structure": "an ordered model of a disordered alloy, made by putting other elements into a structure from the Materials Project or the Crystallography Open Database and relaxing it with the learned potential PET-OMat", "slab": {"atoms": 120, "thickness_A": 19.5, "surface_cell": {"a": 6.91, "b": 11.34, "gamma": 88.8}}}, "values": {"mean_surface_energy_J_per_m2": null, "ionisation_energy_eV": null, "electron_affinity_eV": null}, "ground_state": {"method": "r²SCAN", "program": "dft", "energy_above_hull_meV_per_atom": 6, "magnetic_order": "none"}, "notes_on_the_results": {"notes": ["As cut, the slab has an electric field inside, from a polar cut or from charge that passes between its sides, and it wasn't relaxed. Another termination of this face needn't have one. Such a field tilts a slab's levels, and makes its energy depend on its thickness. So its figures are unreliable, and none is given as a value.", "The cut breaks 19.1 Ba–O (2.78 to 2.91 Å), 10.2 Ti–O (1.98 to 2.23 Å) and 6.4 Sr–O (2.71 to 2.94 Å) bonds per nm², for the two new faces together."], "on_the_method": {"known_error": "None applies, since it gives no value."}}, "run_times": {"this_property": ["The learned potential PET-OMat, first guess at the structure, which DFT may not use (20 atoms): 9 s on 4 vCPUs (Intel Xeon).", "The learned potential PET-OMat, screening and relaxations of candidate slabs, 6 runs (at most 128 atoms): from 74 s (1 face) to 5.7 min (13 faces) on 16 vCPUs (Intel Xeon), summing to 15 min.", "r²SCAN single point, 19 runs: from 21 s (40 atoms, 9 k-points, cell with vacuum) to 8.9 min (120 atoms, 40 k-points, cell with vacuum) on 16 vCPUs (AMD EPYC), summing to 42 min.", "r²SCAN single point, 8 runs: from 14 s (20 atoms, 45 k-points) to 47 s (60 atoms, 4 k-points, cell with vacuum) on 4 vCPUs (AMD EPYC), summing to 3.2 min.", "r²SCAN relaxation in a fixed cell, 4 runs (cell with vacuum): from 39 s (40 atoms, 9 k-points, 7 steps) to 1.7 min (100 atoms, 6 k-points, 10 steps) on 16 vCPUs (AMD EPYC), summing to 3.9 min.", "r²SCAN single point with band energies, 2 runs (9 k-points, cell with vacuum): 60 s (60 atoms, bands at 20 k-points) and 1.9 min (100 atoms, bands at 16 k-points) on 16 vCPUs (AMD EPYC).", "r²SCAN single point with band energies, 2 runs (20 atoms, bands at 1 k-point): 9 s (32 k-points) and 9 s (3×3×3 k-mesh) on 4 vCPUs (AMD EPYC).", "HSE06 single point (20 atoms, 32 k-points): 22 s on 16 vCPUs (AMD EPYC).", "HSE06 single point, 2 runs (4 k-points, cell with vacuum): 7.5 min (40 atoms) and 14 min (60 atoms) on 16 vCPUs (AMD EPYC).", "Together these used 23 vCPU-hours.", "These runs were for 8 cuts of its faces together."]}}